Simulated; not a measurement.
{"formula": "Ba2Pd5In3", "space_group": "Ibam", "property": "electric field gradients and quadrupole couplings", "method": {"name": "r²SCAN", "program": "our DFT code", "known_error": "In our tests on 74 crystals, 83 quadrupole couplings of various elements lay typically 10% from the measured ones, and within 25% four times in five, though small ones can be far off."}, "notes": ["The gradients are for atoms at rest. Vzz is the tensor's principal value of largest size. A coupling is the size of eQVzz/h, for the isotope's tabulated quadrupole moment Q (Stone, IAEA, INDC(NDS)-0833, 2021). A site's number counts its element's sites in the structure's order.", "Spin–orbit coupling is left out, which can move the gradients at and beside In. In our tests it moved some heavy elements' by next to nothing, and Bi's in Bi₂Se₃ by over half."], "caution": "Some of these results are doubtful; see the notes after them.", "structure": {"cell": {"a": 11.066, "b": 13.136, "c": 6.494}, "sites": [["Ba", "8j", 0.2363, 0.1275, 0], ["Pd", "4a", 0, 0, 0.25], ["Pd", "8g", 0, 0.2833, 0.25], ["Pd", "8j", 0.1573, 0.3878, 0], ["In", "4b", 0.5, 0, 0.25], ["In", "8j", 0.0978, 0.8608, 0]], "relaxed_in": "r²SCAN", "starting_structure": "a calculated one from the Alexandria database"}, "values": {"sites": {"Ba": {"Vzz_1e21_V_per_m2": -1.34, "asymmetry": 0.38, "isotope": "137Ba", "quadrupole_coupling_size_MHz": 7.66, "highest_NQR_line_MHz": 3.92}, "Pd1": {"Vzz_1e21_V_per_m2": 6.87, "asymmetry": 0.55, "isotope": "105Pd", "quadrupole_coupling_size_MHz": 110, "highest_NQR_line_MHz": 31.2}, "Pd2": {"Vzz_1e21_V_per_m2": 6.23, "asymmetry": 0.74, "isotope": "105Pd", "quadrupole_coupling_size_MHz": 99.4, "highest_NQR_line_MHz": 27.4}, "Pd3": {"Vzz_1e21_V_per_m2": -6.8, "asymmetry": 0.4, "isotope": "105Pd", "quadrupole_coupling_size_MHz": 108, "highest_NQR_line_MHz": 31.6}, "In1": {"Vzz_1e21_V_per_m2": -8.44, "asymmetry": 0.25, "Vzz_axis": "along b (towards a neighbouring Pd)", "isotope": "115In", "quadrupole_coupling_size_MHz": 158, "highest_NQR_line_MHz": 26.1}, "In2": {"Vzz_1e21_V_per_m2": 5.14, "asymmetry": 0.97, "Vzz_axis": "along c", "isotope": "115In", "quadrupole_coupling_size_MHz": 96.0, "highest_NQR_line_MHz": 14.7}}}, "ground_state": {"method": "r²SCAN", "program": "our DFT code", "energy_above_hull_meV_per_atom": 75, "magnetic_order": "none"}, "notes_on_the_results": {"notes": ["By Löwdin's projections, In1's p orbital along the axis of Vzz holds 0.72 electrons, and the two across it 0.61 each on average; In2's p orbital along the axis of Vzz holds 0.63 electrons, and the two across it 0.71 each on average. These counts move charge from anions to cations, so they compare only between sites with like neighbours, and to about 0.03 electron. In our tests an imbalance of under 0.2 electron followed the gradient poorly.", "The gradient at Pd1, Pd2 and Pd3 is what is left of large parts that cancel. In our repeats of gradients over 0.3 × 10²¹ V/m² that passed our other checks, our DFT code's and VASP's sizes differed by over a quarter at 3 of 36 sites of Pd and 12 of 55 of Pt.", "At Ba, Pd1, Pd2 and Pd3, a coarser mesh of k-points may change the gradient by up to a quarter, or by 0.04 × 10²¹ V/m² where it is small.", "Where the asymmetry is near 1, Vzz's sign and axis say little."]}, "run_times": {"this_property": ["Our DFT code, r²SCAN single point with electric field gradients, 2 runs (20 atoms): 31 s (256 k-points) and 56 s (432 k-points) on 16 vCPUs (Intel Xeon).", "Our DFT code, r²SCAN single point (20 atoms, 256 k-points): 96 s on 16 vCPUs (Intel Xeon).", "Together these used 49 vCPU-minutes."]}}